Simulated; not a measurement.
{"material": "amorphous BeO on monolayer WS₂", "family": "amorphous insulators on monolayer channels", "design": {"channel": "WS2", "host": "Be", "guest": null, "share": 0.5, "nitrogen": 0}, "what": "one periodic stack of amorphous BeO and monolayer WS₂, with two interfaces", "formula": "Be84W12H8O88S24", "method": "A stack is periodic, with one perfect trigonal prismatic sheet of 12 formula units between the two faces of a film of the insulator. The film was melted and quenched alone by the learned potential PET-MAD, with every mass set to 25 u, and four hydrogens on each face, which extra anions balance (two H₂O in an oxide). Restraints kept it within 21 Å, the anions apart, and each hydrogen on an anion near its face. That potential, with D3's dispersion, laid the sheet on the film and set the stack's height. Then r²SCAN+rVV10 relaxed its atoms for up to about eight steps at Γ, and r²SCAN at one other k-point lined up the sheet and the film's middle by the potentials at their atoms. The insulator's edges are medians over 6 cells of the glass alone, which PET-MAD quenched and r²SCAN relaxed. They are from PBE0 with 1/ε∞ of exact exchange, in one snapshot of PET-MAD's zero-point and 300 K vibrations. The sheet is cut from the 2H crystal, as r²SCAN+rVV10 relaxes that. Its edges are the free sheet's in HSE06, each moved as spin–orbit coupling moves r²SCAN's. The code is our DFT code, but for the crystal, the spin–orbit shifts and the glass's ε∞, which are VASP's.", "check_against_measurements": {"summary": "This method failed its check, against 20 barriers for holes by photoemission on MoS₂ and WS₂ of one or more layers. A change of insulator was 1.31 eV off (root mean square), where 0.5 was allowed and predicting no change gives 1.28. The values were 1.0 eV off, and the worst, one each of TiO₂ and ZnO, 2.5 eV. Three changes of channel on silica were 0.95 eV off, against 0.57. Six conduction edges by internal photoemission were from 0.4 eV too low to 1.4 eV too high. These figures are from before hydrogen was tethered to the anions in the melt. The channel's gap, which the barrier for electrons subtracts, is unchecked, as are the density, the permittivity and the bonds.", "properties": {}}, "caveats": ["The barriers rest on the dipoles of the film's faces, which the potential and the assumed amount of hydrogen set, and the standard errors leave that out. The potential feels no long-range field, and nothing keeps a film unpolarised. So a stack's barriers are for the film's middle, between faces whose own can differ by 2 eV. An insulator that is grown on a sheet may meet it quite differently, and its screening of the sheet's gap isn't included.", "A stack has a gap if r²SCAN gives it over 0.3 eV at its one k-point. The others are averaged in, and the mean is unsound if they are the majority.", "By our own rule, a cell is partly crystallised if its cations' strongest Bragg peak is over half a perfect crystal's. Glassy ones have 0.15 to 0.4 of it, and some lie between.", "The hybrid's gaps of these glasses can miss those of real films by about 2 eV either way. Silica's is 9.9 eV against a measured 8.9 (Afanas'ev and Stesmans, 2000).", "The quick quench leaves defects in some films, such as molecules of water, or silicon with under four anions."], "this_stack": {"electron_barrier_ev": 4.044, "hole_barrier_ev": 2.202, "r2scan_gap_at_one_k_point_ev": 2.263}, "mean_of_all_stacks": {"electron_barrier_ev": 3.694, "hole_barrier_ev": 2.551, "percent_with_a_gap": 100.0}, "partly_crystallised": false, "strongest_bragg_peak_of_the_cations": 0.163, "closest_pair_across_without_hydrogen": {"atoms": "S–Be", "angstrom": 2.43}, "hydrogens_on_no_anion": 0, "oxygens_with_two_or_more_hydrogens": 0, "quench_ps": 14.7, "structure_from_learned_potential": {"lattice_angstrom": [[10.97, 0.0, 0.0], [-5.485, 9.5, 0.0], [0.0, 0.0, 23.12]], "sites_fractional": [["W", 0.137, 0.6367, 0.0691], ["S", 0.8032, 0.3014, 0.0021], ["S", 0.8024, 0.303, 0.1379], ["W", 0.3034, 0.9687, 0.0703], ["S", 0.9701, 0.6355, 0.0016], ["S", 0.9708, 0.6364, 0.1364], ["W", 0.137, 0.1351, 0.071], ["S", 0.8028, 0.8023, 0.0024], ["S", 0.8035, 0.8017, 0.1382], ["W", 0.3028, 0.4669, 0.0717], ["S", 0.9705, 0.1345, 0.0029], ["S", 0.9701, 0.1352, 0.1388], ["W", 0.4697, 0.8017, 0.0709], ["S", 0.1347, 0.4644, 0.0048], ["S", 0.1334, 0.4696, 0.136], ["W", 0.47, 0.3021, 0.0706], ["S", 0.1377, 0.9698, 0.0024], ["S", 0.1365, 0.9682, 0.1381], ["W", 0.6369, 0.6356, 0.0704], ["S", 0.3031, 0.3017, 0.0035], ["S", 0.3038, 0.3019, 0.139], ["W", 0.8036, 0.9682, 0.0708], ["S", 0.4666, 0.6323, 0.0041], ["S", 0.4703, 0.6351, 0.1387], ["W", 0.637, 0.1353, 0.0703], ["S", 0.3045, 0.8028, 0.0022], ["S", 0.3024, 0.8013, 0.1379], ["W", 0.8033, 0.4685, 0.0695], ["S", 0.4702, 0.1356, 0.0027], ["S", 0.4705, 0.1355, 0.1379], ["W", 0.9699, 0.8029, 0.0698], ["S", 0.636, 0.4686, 0.0025], ["S", 0.6381, 0.4695, 0.1375], ["W", 0.9671, 0.299, 0.0706], ["S", 0.6367, 0.9678, 0.003], ["S", 0.6369, 0.9688, 0.1384], ["O", 0.3498, 0.813, 0.4108], ["Be", 0.0032, 0.5115, 0.5839], ["Be", 0.1929, 0.6688, 0.8536], ["Be", 0.8939, 0.3882, 0.7355], ["Be", 0.7982, 0.5448, 0.4151], ["Be", 0.6945, 0.4558, 0.6963], ["O", 0.5388, 0.3056, 0.3697], ["O", 0.6276, 0.4813, 0.2767], ["Be", 0.4741, 0.0804, 0.7172], ["O", 0.8302, 0.4516, 0.3729], ["O", 0.5799, 0.0952, 0.4047], ["Be", 0.5714, 0.5144, 0.6311], ["O", 0.4025, 0.4689, 0.3136], ["O", 0.0974, 0.2361, 0.5944], ["O", 0.5523, 0.6852, 0.7689], ["O", 0.0313, 0.42, 0.6266], ["Be", 0.6593, 0.6968, 0.4165], ["Be", 0.458, 0.9542, 0.3825], ["O", 0.8271, 0.1863, 0.3579], ["O", 0.1828, 0.15, 0.4971], ["O", 0.536, 0.9118, 0.815], ["O", 0.8176, 0.4494, 0.8403], ["O", 0.3454, 0.6829, 0.4947], ["O", 0.0935, 0.7759, 0.3672], ["Be", 0.5324, 0.7474, 0.6117], ["O", 0.3781, 0.3794, 0.4275], ["O", 0.2906, 0.7303, 0.2992], ["O", 0.738, 0.5816, 0.6511], ["O", 0.9032, 0.9785, 0.2729], ["Be", 0.5241, 0.5344, 0.763], ["Be", 0.5277, 0.4175, 0.4054], ["O", 0.2852, 0.5232, 0.59], ["Be", 0.4871, 0.0954, 0.5034], ["Be", 0.0203, 0.033, 0.4812], ["O", 0.9188, 0.0737, 0.4415], ["Be", 0.9913, 0.2545, 0.797], ["Be", 0.7947, 0.8175, 0.3023], ["O", 0.6381, 0.4745, 0.76], ["Be", 0.2398, 0.1035, 0.5511], ["Be", 0.3536, 0.1049, 0.8099], ["Be", 0.3048, 0.1929, 0.4377], ["O", 0.3613, 0.9647, 0.3318], ["Be", 0.8491, 0.3257, 0.3877], ["O", 0.5816, 0.1071, 0.6708], ["O", 0.7631, 0.8437, 0.3698], ["O", 0.693, 0.0429, 0.5018], ["O", 0.0525, 0.9378, 0.8131], ["O", 0.2764, 0.1749, 0.8368], ["O", 0.2935, 0.417, 0.8742], ["O", 0.4964, 0.6994, 0.8766], ["O", 0.0899, 0.2039, 0.7742], ["O", 0.627, 0.7273, 0.2858], ["Be", 0.2036, 0.6271, 0.7497], ["O", 0.41, 0.1963, 0.2772], ["Be", 0.914, 0.6115, 0.849], ["Be", 0.9478, 0.2577, 0.6007], ["Be", 0.2668, 0.3732, 0.2785], ["O", 0.9068, 0.0015, 0.5371], ["O", 0.4018, 0.9149, 0.7226], ["O", 0.898, 0.2536, 0.5338], ["Be", 0.2384, 0.386, 0.4347], ["Be", 0.8912, 0.6922, 0.6233], ["O", 0.3786, 0.1998, 0.5808], ["Be", 0.0342, 0.8224, 0.315], ["Be", 0.9, 0.8271, 0.8008], ["O", 0.8272, 0.8258, 0.7451], ["O", 0.8564, 0.2603, 0.7762], ["O", 0.5086, 0.6166, 0.6476], ["O", 0.7472, 0.7795, 0.4717], ["Be", 0.7871, 0.5796, 0.2793], ["O", 0.0031, 0.3283, 0.8582], ["Be", 0.3828, 0.8819, 0.7904], ["O", 0.0035, 0.8017, 0.6668], ["Be", 0.4204, 0.8752, 0.3], ["O", 0.1616, 0.2148, 0.2827], ["Be", 0.6767, 0.8022, 0.7333], ["Be", 0.9521, 0.9363, 0.586], ["Be", 0.5095, 0.1839, 0.4077], ["Be", 0.5537, 0.5682, 0.2871], ["Be", 0.4793, 0.3266, 0.7389], ["O", 0.511, 0.6824, 0.3953], ["O", 0.0511, 0.5042, 0.7428], ["O", 0.2197, 0.4708, 0.249], ["O", 0.0703, 0.5317, 0.5231], ["O", 0.0743, 0.7075, 0.8477], ["Be", 0.9401, 0.5048, 0.3237], ["Be", 0.5329, 0.2947, 0.5581], ["O", 0.9717, 0.3574, 0.4292], ["O", 0.3827, 0.3875, 0.7666], ["Be", 0.3227, 0.8047, 0.6699], ["Be", 0.0321, 0.6404, 0.4964], ["Be", 0.3437, 0.5611, 0.6549], ["Be", 0.2035, 0.5742, 0.2925], ["O", 0.6016, 0.4514, 0.5679], ["O", 0.8607, 0.7741, 0.5661], ["O", 0.8959, 0.6269, 0.4669], ["O", 0.2331, 0.1868, 0.6798], ["Be", 0.2254, 0.2973, 0.7274], ["Be", 0.928, 0.8746, 0.6935], ["Be", 0.1045, 0.4302, 0.3818], ["O", 0.1214, 0.002, 0.5925], ["Be", 0.3708, 0.2438, 0.6444], ["Be", 0.0686, 0.0535, 0.2716], ["O", 0.8344, 0.7001, 0.8464], ["O", 0.2158, 0.4112, 0.6862], ["Be", 0.1514, 0.4186, 0.8792], ["O", 0.2138, 0.5781, 0.8969], ["O", 0.8834, 0.5145, 0.2634], ["O", 0.9358, 0.9952, 0.6535], ["O", 0.1562, 0.7873, 0.4824], ["Be", 0.6051, 0.7965, 0.3427], ["Be", 0.7485, 0.5118, 0.5906], ["Be", 0.8819, 0.3487, 0.8332], ["O", 0.4321, 0.9365, 0.5237], ["O", 0.1721, 0.3835, 0.4962], ["Be", 0.8746, 0.7513, 0.491], ["Be", 0.2457, 0.5489, 0.5288], ["Be", 0.7325, 0.2229, 0.6691], ["Be", 0.3966, 0.5273, 0.3746], ["Be", 0.9525, 0.2004, 0.4003], ["O", 0.6197, 0.8172, 0.559], ["Be", 0.1778, 0.2035, 0.3498], ["O", 0.1354, 0.9643, 0.2858], ["O", 0.5664, 0.9235, 0.3319], ["O", 0.461, 0.8407, 0.6279], ["O", 0.7782, 0.3727, 0.6934], ["Be", 0.5717, 0.9093, 0.5259], ["Be", 0.3582, 0.3404, 0.8372], ["Be", 0.6748, 0.0726, 0.3617], ["Be", 0.1351, 0.8885, 0.6294], ["Be", 0.373, 0.6808, 0.428], ["O", 0.8768, 0.7336, 0.2967], ["Be", 0.7311, 0.1858, 0.5277], ["O", 0.1177, 0.2815, 0.3843], ["O", 0.3028, 0.949, 0.8229], ["Be", 0.0778, 0.8156, 0.4314], ["O", 0.6641, 0.5577, 0.4077], ["Be", 0.7558, 0.8283, 0.5359], ["Be", 0.1187, 0.4869, 0.6849], ["Be", 0.1034, 0.1185, 0.638], ["Be", 0.1301, 0.1049, 0.8086], ["O", 0.6759, 0.9221, 0.6977], ["O", 0.9081, 0.5727, 0.5876], ["O", 0.2612, 0.6469, 0.6871], ["Be", 0.8138, 0.0299, 0.6667], ["Be", 0.3062, 0.8021, 0.4796], ["Be", 0.5314, 0.333, 0.305], ["O", 0.8307, 0.1682, 0.6446], ["O", 0.6145, 0.2196, 0.5368], ["O", 0.2996, 0.7084, 0.8009], ["O", 0.0678, 0.4891, 0.3277], ["Be", 0.1431, 0.869, 0.8308], ["Be", 0.3524, 0.5707, 0.8915], ["O", 0.5394, 0.3983, 0.8591], ["Be", 0.1698, 0.3904, 0.6196], ["O", 0.4562, 0.1784, 0.7587], ["O", 0.2539, 0.8603, 0.6227], ["O", 0.9932, 0.8921, 0.4508], ["Be", 0.8519, 0.904, 0.425], ["Be", 0.6697, 0.4311, 0.8201], ["O", 0.5091, 0.3623, 0.6714], ["Be", 0.0178, 0.3806, 0.494], ["Be", 0.4852, 0.7473, 0.8114], ["Be", 0.5523, 0.9505, 0.6789], ["Be", 0.1565, 0.2604, 0.5312], ["Be", 0.8503, 0.0862, 0.5029], ["Be", 0.2443, 0.7996, 0.355], ["O", 0.2629, 0.5277, 0.4005], ["O", 0.4141, 0.1503, 0.4621], ["Be", 0.2859, 0.0597, 0.3189], ["Be", 0.379, 0.8878, 0.5862], ["O", 0.244, 0.1245, 0.3763], ["H", 0.9455, 0.5586, 0.2312], ["H", 0.3928, 0.1873, 0.2364], ["H", 0.8693, 0.0436, 0.2773], ["H", 0.127, 0.4097, 0.2336], ["H", 0.5257, 0.7789, 0.9019], ["H", 0.5453, 0.3864, 0.9001], ["H", 0.6194, 0.9837, 0.7965], ["H", 0.7349, 0.6584, 0.8533]]}, "structure_after_r2scan": {"lattice_angstrom": [[10.97, 0.0, 0.0], [-5.485, 9.5, 0.0], [0.0, 0.0, 23.12]], "sites_fractional": [["W", 0.0481, 0.5788, 0.0668], ["S", 0.7133, 0.244, 0.999], ["S", 0.7136, 0.2448, 0.1356], ["W", 0.2136, 0.9114, 0.0679], ["S", 0.8811, 0.5784, 0.9989], ["S", 0.8805, 0.5792, 0.1339], ["W", 0.0472, 0.078, 0.0677], ["S", 0.7146, 0.7454, 0.9992], ["S", 0.7156, 0.7452, 0.1357], ["W", 0.2134, 0.4103, 0.0679], ["S", 0.8803, 0.0773, 0.9995], ["S", 0.8801, 0.0781, 0.1355], ["W", 0.3805, 0.7454, 0.0679], ["S", 0.0462, 0.4099, 0.0001], ["S", 0.0451, 0.4105, 0.1346], ["W", 0.3799, 0.2442, 0.0676], ["S", 0.0484, 0.9126, 0.9992], ["S", 0.0466, 0.9111, 0.1356], ["W", 0.5497, 0.5789, 0.0677], ["S", 0.2133, 0.244, 0.9997], ["S", 0.2139, 0.2444, 0.1358], ["W", 0.7141, 0.9109, 0.0678], ["S", 0.3813, 0.5774, 0.0015], ["S", 0.3828, 0.5788, 0.135], ["W", 0.5473, 0.0785, 0.0676], ["S", 0.2148, 0.7465, 0.9998], ["S", 0.2133, 0.7443, 0.1359], ["W", 0.7141, 0.4106, 0.0671], ["S", 0.3801, 0.0779, 0.9996], ["S", 0.3805, 0.0779, 0.1356], ["W", 0.8811, 0.746, 0.0668], ["S", 0.5469, 0.4108, 0.0001], ["S", 0.5479, 0.411, 0.1353], ["W", 0.879, 0.2436, 0.0673], ["S", 0.5474, 0.9115, 1.0], ["S", 0.5475, 0.9118, 0.1358], ["O", 0.3718, 0.8294, 0.4113], ["Be", 0.0212, 0.5238, 0.5848], ["Be", 0.2037, 0.6716, 0.8561], ["Be", 0.9113, 0.397, 0.7355], ["Be", 0.8135, 0.5553, 0.4163], ["Be", 0.7146, 0.4682, 0.6969], ["O", 0.5572, 0.3189, 0.3704], ["O", 0.6466, 0.4958, 0.2767], ["Be", 0.4911, 0.0888, 0.7197], ["O", 0.8485, 0.4642, 0.3738], ["O", 0.6042, 0.1117, 0.4041], ["Be", 0.5877, 0.525, 0.6327], ["O", 0.4169, 0.4928, 0.309], ["O", 0.1161, 0.2485, 0.5945], ["O", 0.5687, 0.6944, 0.7721], ["O", 0.0493, 0.4314, 0.6275], ["Be", 0.6781, 0.7102, 0.4165], ["Be", 0.4819, 0.9701, 0.3825], ["O", 0.8511, 0.2025, 0.3574], ["O", 0.1996, 0.1606, 0.4981], ["O", 0.5511, 0.917, 0.8193], ["O", 0.8326, 0.4547, 0.8398], ["O", 0.3654, 0.6971, 0.4955], ["O", 0.117, 0.7952, 0.3667], ["Be", 0.5519, 0.759, 0.614], ["O", 0.3947, 0.3797, 0.4322], ["O", 0.3142, 0.7447, 0.2987], ["O", 0.7551, 0.5935, 0.6523], ["O", 0.926, 0.994, 0.2713], ["Be", 0.5399, 0.5436, 0.7635], ["Be", 0.5423, 0.4285, 0.4071], ["O", 0.3044, 0.5359, 0.5912], ["Be", 0.5039, 0.1065, 0.5046], ["Be", 0.039, 0.045, 0.4822], ["O", 0.939, 0.088, 0.4421], ["Be", 0.0034, 0.2564, 0.7966], ["Be", 0.8184, 0.8329, 0.3013], ["O", 0.6549, 0.4843, 0.7602], ["Be", 0.2572, 0.1134, 0.5514], ["Be", 0.3699, 0.1128, 0.8114], ["Be", 0.3229, 0.2031, 0.4379], ["O", 0.3841, 0.98, 0.3316], ["Be", 0.869, 0.3389, 0.3889], ["O", 0.5974, 0.1166, 0.6725], ["O", 0.7873, 0.86, 0.3688], ["O", 0.711, 0.0542, 0.5031], ["O", 0.0687, 0.9445, 0.8142], ["O", 0.2916, 0.1821, 0.8376], ["O", 0.3051, 0.4211, 0.875], ["O", 0.504, 0.7013, 0.8814], ["O", 0.1053, 0.2098, 0.7742], ["O", 0.6502, 0.7443, 0.2846], ["Be", 0.2215, 0.6338, 0.7521], ["O", 0.4336, 0.2109, 0.2772], ["Be", 0.928, 0.6174, 0.8494], ["Be", 0.9651, 0.2689, 0.6011], ["Be", 0.2783, 0.3909, 0.2759], ["O", 0.9247, 0.013, 0.5377], ["O", 0.42, 0.9234, 0.7258], ["O", 0.917, 0.2668, 0.534], ["Be", 0.265, 0.4012, 0.4353], ["Be", 0.9095, 0.7026, 0.6257], ["O", 0.397, 0.2095, 0.5809], ["Be", 0.0574, 0.8387, 0.3136], ["Be", 0.9158, 0.8345, 0.802], ["O", 0.8434, 0.8368, 0.7467], ["O", 0.8715, 0.2662, 0.7747], ["O", 0.5268, 0.6282, 0.6503], ["O", 0.7653, 0.7934, 0.4715], ["Be", 0.8073, 0.5928, 0.2792], ["O", 0.013, 0.3277, 0.8581], ["Be", 0.399, 0.8887, 0.7934], ["O", 0.0207, 0.8143, 0.6685], ["Be", 0.4436, 0.8914, 0.2996], ["O", 0.184, 0.2315, 0.282], ["Be", 0.6923, 0.8123, 0.7356], ["Be", 0.969, 0.9463, 0.5863], ["Be", 0.5296, 0.1966, 0.4081], ["Be", 0.574, 0.585, 0.2851], ["Be", 0.4959, 0.3353, 0.7393], ["O", 0.5334, 0.7036, 0.3935], ["O", 0.0681, 0.5126, 0.7444], ["O", 0.2224, 0.4816, 0.2449], ["O", 0.0888, 0.5453, 0.5239], ["O", 0.0885, 0.7143, 0.8499], ["Be", 0.9584, 0.5165, 0.3253], ["Be", 0.5512, 0.3089, 0.5581], ["O", 0.9932, 0.3726, 0.4297], ["O", 0.3986, 0.396, 0.7671], ["Be", 0.3406, 0.8148, 0.6725], ["Be", 0.0502, 0.6526, 0.496], ["Be", 0.362, 0.5722, 0.6563], ["Be", 0.2183, 0.5901, 0.2902], ["O", 0.6177, 0.4656, 0.5682], ["O", 0.8772, 0.7843, 0.5665], ["O", 0.9104, 0.6354, 0.4685], ["O", 0.2498, 0.195, 0.6803], ["Be", 0.2418, 0.3054, 0.7276], ["Be", 0.9449, 0.8872, 0.695], ["Be", 0.1268, 0.4459, 0.3828], ["O", 0.1388, 0.0122, 0.593], ["Be", 0.3876, 0.2525, 0.6446], ["Be", 0.0914, 0.0694, 0.271], ["O", 0.8487, 0.7062, 0.8465], ["O", 0.2329, 0.4206, 0.6871], ["Be", 0.1615, 0.4196, 0.8788], ["O", 0.2175, 0.5759, 0.8998], ["O", 0.9019, 0.5239, 0.2644], ["O", 0.9529, 0.0068, 0.6545], ["O", 0.1747, 0.8, 0.4821], ["Be", 0.6315, 0.8168, 0.3416], ["Be", 0.7663, 0.5296, 0.5894], ["Be", 0.8942, 0.3515, 0.8325], ["O", 0.4504, 0.949, 0.5261], ["O", 0.1934, 0.3979, 0.4964], ["Be", 0.8919, 0.7621, 0.4915], ["Be", 0.2674, 0.562, 0.5297], ["Be", 0.7484, 0.2328, 0.6697], ["Be", 0.4156, 0.5641, 0.3659], ["Be", 0.9752, 0.2152, 0.4006], ["O", 0.6383, 0.8291, 0.561], ["Be", 0.2009, 0.2205, 0.3496], ["O", 0.1587, 0.9795, 0.2831], ["O", 0.5906, 0.9408, 0.3308], ["O", 0.4789, 0.8514, 0.6299], ["O", 0.7956, 0.3834, 0.6939], ["Be", 0.5901, 0.9213, 0.5279], ["Be", 0.3723, 0.3479, 0.8371], ["Be", 0.6986, 0.0897, 0.3608], ["Be", 0.1532, 0.9007, 0.6313], ["Be", 0.3946, 0.6976, 0.4293], ["O", 0.8997, 0.7477, 0.295], ["Be", 0.7498, 0.1992, 0.5276], ["O", 0.1404, 0.2979, 0.3841], ["O", 0.3186, 0.9565, 0.8247], ["Be", 0.1022, 0.8352, 0.431], ["O", 0.6799, 0.5698, 0.4081], ["Be", 0.7725, 0.8393, 0.5365], ["Be", 0.1365, 0.4975, 0.686], ["Be", 0.1208, 0.1297, 0.6382], ["Be", 0.1456, 0.1114, 0.8091], ["O", 0.6936, 0.9333, 0.6998], ["O", 0.9258, 0.5845, 0.5894], ["O", 0.2798, 0.6571, 0.6896], ["Be", 0.8309, 0.0409, 0.6677], ["Be", 0.3256, 0.8165, 0.4805], ["Be", 0.5545, 0.3466, 0.3055], ["O", 0.8463, 0.178, 0.6444], ["O", 0.6332, 0.234, 0.5358], ["O", 0.3143, 0.7132, 0.8045], ["O", 0.09, 0.5077, 0.3295], ["Be", 0.1587, 0.8759, 0.8324], ["Be", 0.3599, 0.572, 0.8969], ["O", 0.555, 0.407, 0.8586], ["Be", 0.1884, 0.402, 0.6202], ["O", 0.4744, 0.1883, 0.7607], ["O", 0.2716, 0.8712, 0.6253], ["O", 0.0123, 0.9042, 0.4513], ["Be", 0.8725, 0.9187, 0.4248], ["Be", 0.6848, 0.4375, 0.8197], ["O", 0.524, 0.3722, 0.6718], ["Be", 0.0385, 0.3948, 0.4946], ["Be", 0.4974, 0.7508, 0.8154], ["Be", 0.5708, 0.9611, 0.6806], ["Be", 0.1774, 0.2742, 0.5314], ["Be", 0.8688, 0.0981, 0.5035], ["Be", 0.2671, 0.8164, 0.3551], ["O", 0.2866, 0.544, 0.4011], ["O", 0.4287, 0.1534, 0.4612], ["Be", 0.3071, 0.0738, 0.3185], ["Be", 0.3971, 0.8999, 0.5885], ["O", 0.2608, 0.1354, 0.3755], ["H", 0.9682, 0.5695, 0.2337], ["H", 0.4091, 0.2076, 0.2372], ["H", 0.8919, 0.0588, 0.2776], ["H", 0.1264, 0.4175, 0.2335], ["H", 0.5338, 0.7845, 0.9046], ["H", 0.5586, 0.3939, 0.8997], ["H", 0.6337, 0.985, 0.7988], ["H", 0.748, 0.6635, 0.8508]]}, "definitions": "The barrier for holes is the channel's valence edge less the insulator's, and that for electrons is the insulator's conduction edge less the channel's. By our own rule, the glass's valence edge passes over one filled level for every 20 anions, which in oxides usually puts it 0.2 to 0.7 eV under the highest, and with nitrogen can put it further. Its conduction edge passes over up to as many empty levels that are spread over fewer than ten atoms.", "run_times": ["r²SCAN and HSE06 on the channel in our DFT code, 2 runs (3 to 12 atoms): 22 to 28 s each on 16 vCPUs (AMD EPYC, Intel Xeon).", "melt, quench and vibrations of the glass with PET-MAD, 6 runs (152 atoms): 3,662 to 5,825 s each on 4 vCPUs (AMD EPYC).", "r²SCAN relaxation of the glass in our DFT code, 6 runs (152 atoms): 61 to 230 s each on 16 vCPUs (AMD EPYC, Intel Xeon).", "levels of the glass in our DFT code, once with HSE06 and twice with dielectric-dependent PBE0, 6 runs (152 atoms): 126 to 235 s each on 16 vCPUs (AMD EPYC, Intel Xeon).", "melt and quench of the film with PET-MAD, 16 runs (180 atoms): 1,250 to 4,261 s each on 4 vCPUs (AMD EPYC, Intel Xeon).", "relaxation of the sheet on the film with PET-MAD and D3, 16 runs (216 atoms): 903 to 1,410 s each on 4 vCPUs (AMD EPYC).", "r²SCAN+rVV10 relaxation of the stack in our DFT code, 16 runs (216 atoms): 51 to 96 s each on 16 vCPUs (AMD EPYC, Intel Xeon)."]}